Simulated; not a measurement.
{"formula": "CdBeS2", "space_group": "I-42d", "property": "Bader charges", "method": {"name": "r²SCAN, with Bader's analysis of the density", "program": "our DFT code", "known_error": "In our tests on over 100 crystals, our DFT code's and VASP's mean charges of an element differed by 0.01 e in the median, and by about 0.3 e at most, in perchlorates, where our DFT code's match a calculation with all the electrons."}, "notes": ["A Bader charge is not an oxidation state: in a salt it's usually smaller, and in an alloy it also counts how the atoms share the space.", "Our own script averages the atoms' charges, and gives any maximum of the density on a bond between two like atoms of a non-metal or metalloid to those atoms.", "The remaining notes are on the crystal's structure and ground state.", "The gap in r²SCAN is typically 20 to 30% too narrow, by our tests."], "structure": {"cell": {"a": 5.47, "c": 10.183}, "sites": [["Cd", "4a", 0, 0, 0], ["Be", "4b", 0, 0, 0.5], ["S", "8d", 0.3137, 0.25, 0.125]], "relaxed_in": "r²SCAN", "starting_structure": "a calculated one from the Alexandria database"}, "values": {"mean_charges_e": {"Cd": 0.93, "Be": 1.68, "S": -1.3}, "mean_basin_volumes_Å3": {"Cd": 19.2, "Be": 2.0, "S": 27.4}}, "ground_state": {"method": "r²SCAN", "program": "our DFT code", "energy_above_hull_meV_per_atom": 36, "magnetic_order": "none"}, "run_times": {"this_property": ["Our DFT code, r²SCAN single point with Bader charges (8 atoms, 245 k-points): 7 s on 4 vCPUs (AMD EPYC)."]}}